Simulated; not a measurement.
{"material": "amorphous As₅₀Ga₁₇Se₃₃", "nominal_atomic_percent": {"As": 50.0, "Ga": 17.0, "Se": 33.0}, "how_its_cells_were_made": "A learned potential (a NEP) cooled 6 melts of about 100 atoms (starting temperature 1200 K) at 0.7 K/ps, under 0.3 GPa, and another, PET-MAD, annealed them. VASP, in r²SCAN+rVV10 without spin, then relaxed each glass's atoms and volume at 0 K. The melts were cooled under a load, which was chosen to bring six trial glasses near their measured densities. So fast a quench leaves more disorder than a real glass has, and the composition may really crystallise or unmix.", "cell": "Number 2 of 6. One cell's values scatter about the glass's.", "atoms_in_the_cell": {"As": 51, "Ga": 17, "Se": 34}, "structure": {"method": "A learned potential's quench, last relaxed in r²SCAN+rVV10 by our DFT code.", "cubic_cell_side_angstrom": 13.795, "positions_angstrom": {"As": [[6.74, 10.62, 3.36], [8.14, 9.2, 4.75], [10.76, 9.43, 8.33], [9.56, 5.38, 12.19], [1.96, 9.33, 11.8], [5.58, 11.09, 5.54], [12.76, 6.83, 7.95], [9.05, 7.94, 9.44], [7.25, 6.33, 11.9], [4.8, 10.05, 12.45], [9.64, 13.27, 2.2], [2.9, 12.32, 9.86], [12.47, 5.2, 4.25], [9.97, 11.48, 0.55], [13.28, 4.8, 6.64], [1.77, 7.28, 10.38], [3.91, 6.28, 11.1], [1.36, 2.03, 8.21], [9.26, 11.19, 7.38], [7.79, 10.83, 10.69], [10.85, 7.1, 10.95], [10.1, 4.41, 8.8], [11.25, 3.27, 6.88], [13.01, 7.56, 2.95], [10.18, 4.37, 4.91], [7.7, 0.71, 1.2], [9.82, 2.28, 3.76], [10.0, 10.85, 5.04], [8.67, 2.96, 1.73], [6.94, 9.34, 6.91], [4.98, 11.57, 8.85], [10.01, 0.24, 9.76], [10.35, 2.61, 13.64], [3.62, 12.2, 12.19], [10.57, 13.35, 7.43], [8.62, 1.01, 12.68], [3.11, 0.77, 0.7], [13.2, 7.06, 0.49], [8.29, 12.42, 4.07], [1.98, 11.3, 2.1], [6.6, 12.95, 10.04], [9.09, 6.31, 7.56], [3.37, 6.06, 13.52], [1.77, 7.97, 0.06], [5.66, 9.6, 10.15], [1.68, 7.04, 2.96], [10.94, 7.65, 6.55], [4.21, 12.45, 1.62], [5.82, 13.34, 12.34], [6.95, 11.23, 13.04], [2.97, 9.0, 1.96]], "Ga": [[6.4, 6.01, 4.6], [7.05, 2.74, 11.75], [13.61, 12.6, 6.1], [3.62, 6.76, 7.01], [12.43, 9.24, 13.42], [2.13, 11.01, 4.53], [12.07, 1.66, 3.04], [2.83, 0.66, 4.23], [13.65, 0.56, 9.44], [3.31, 0.96, 9.25], [9.15, 8.01, 0.52], [4.68, 3.2, 6.5], [2.78, 4.04, 11.16], [12.88, 12.22, 12.01], [7.24, 1.15, 8.56], [4.63, 3.66, 3.29], [0.62, 8.27, 6.81]], "Se": [[1.79, 4.31, 13.36], [12.49, 11.5, 0.58], [10.23, 5.9, 0.62], [5.05, 1.01, 7.42], [13.63, 3.53, 3.1], [11.66, 1.88, 10.06], [4.95, 13.46, 3.66], [7.64, 3.48, 9.38], [0.79, 3.72, 9.84], [12.38, 13.21, 4.18], [3.91, 4.7, 8.13], [13.77, 10.08, 5.33], [4.78, 2.42, 1.26], [5.99, 7.08, 6.79], [1.79, 6.6, 5.35], [13.08, 12.23, 8.37], [4.74, 6.02, 2.93], [12.0, 1.09, 0.64], [6.88, 7.85, 13.71], [6.57, 3.59, 4.98], [2.88, 2.99, 4.88], [9.95, 9.62, 2.08], [8.6, 0.83, 6.68], [0.66, 0.08, 11.68], [13.46, 9.85, 11.22], [6.26, 4.52, 13.12], [1.37, 0.72, 2.34], [4.37, 2.16, 11.09], [2.23, 12.97, 6.04], [2.59, 8.53, 8.4], [10.24, 9.02, 12.33], [3.84, 9.49, 5.23], [10.68, 12.15, 11.07], [8.49, 7.04, 3.9]]}}, "density": {"method": "The volume that VASP's r²SCAN+rVV10 gave after the learned potential's quench.", "known_error": "It was about 4% under the measured density in 32 chalcogenide glasses and films.", "g_per_cm3": 4.87}, "thermal_conductivity": {"method": "Calculated by the harmonic theory of Allen and Feldman, in r²SCAN+rVV10 without spin, by our plane-wave PAW DFT code. That relaxed the cell's atoms again at its volume, to 0.003 eV/Å, and found its force constants by perturbation theory, at 420 eV and Γ. They were interpolated to 4×4×4 wavevectors, with the long-ranged forces of the Born charges. A mode's diffusivity sums its couplings to the others by the heat flux, and we gave that sum's delta function a Gaussian's standard deviation of 0.46 meV, which is four spacings of the lower half of the modes. The modes have Bose–Einstein statistics, and the structure is frozen at every temperature. Anharmonicity, the long free paths of sound waves, any electrons' heat and a film's interfaces are left out.", "known_error": "It usually reads low, and it failed its check on changes. For about 35 chalcogenide glasses and films at room temperature, it gave a median of about 0.75 of the measured value, and 0.6 to 1.15 for eight in ten. Most bulk selenides read about 0.7, as did Ge₂Sb₂Te₅, the best-measured film, while one laboratory's films and two Te-rich glasses mostly read high. It followed the changes among bulk Ge–Ga–Se glasses, but among like tellurides it did worse than assuming none. Other temperatures are unchecked, and many such glasses soften or crystallise below 600 K.", "at_300_k_w_per_m_k": 0.193, "along_x_y_and_z_at_300_k_w_per_m_k": [0.177, 0.226, 0.175], "by_temperature_w_per_m_k": {"100 K": 0.169, "150 K": 0.182, "200 K": 0.188, "250 K": 0.191, "300 K": 0.193, "400 K": 0.194, "500 K": 0.195, "600 K": 0.195}}, "dielectric_response": {"method": "Perturbation theory in r²SCAN+rVV10 by our DFT code, on one shifted k-point, with the ions' part from the harmonic modes at Γ. One soft mode can dominate that part in a cell.", "known_error": "These weren't checked against measurements, and defect levels in a quenched cell's gap can inflate them. In 99 chalcogenide cells the electronic constant was a median 6% above that of a method in VASP, and the static one 9%. In this cell, the program warned that the k-points may be too few for this response.", "electronic_dielectric_constant": 11.5, "static_dielectric_constant": 16.8, "mean_born_charges_e": {"As": 0.37, "Ga": 2.66, "Se": -1.88}}, "run_times": ["r²SCAN+rVV10 relaxation, perturbation theory with a field and Allen–Feldman sums in our DFT code (102 atoms): 3,296 s on 16 vCPUs (AMD EPYC)."]}